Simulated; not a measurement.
{"material": "amorphous Ge₀.₆Ga₀.₄O₁.₈ on 4H-SiC", "family": "amorphous insulators on GaN and silicon carbide", "design": {"channel": "4H-SiC", "host": "Ge", "guest": "Ga", "share": 0.4, "nitrogen": 0}, "what": "one cell of amorphous Ge₀.₆Ga₀.₄O₁.₈", "formula": "Ga16Ge24O72", "method": "Quenched from the melt with the learned potential PET-MAD, which also gave the vibrations, and relaxed with its cell in r²SCAN (our DFT code). The gap with vibrations is from one snapshot, so its difference from the gap at rest is noisy. A gap is at Γ. It passes over one filled level for every 20 anions, and up to as many empty ones that are spread over fewer than ten atoms. The optical permittivity is from r²SCAN in VASP.", "check_against_measurements": {"summary": "Barriers for holes were compared with 18 photoemission values from three groups, mostly of simple oxides on GaN. A change of insulator within one group's values was 0.63 eV off, against 1.03 eV for predicting no change, but among the metal oxides alone it was hardly better than predicting no change. Barriers for electrons failed the same check (1.6 eV off, no better than no change), and oxynitrides, the interface's own dipole and the other properties are unchecked.", "properties": {"barrier for holes": {"bar": "missed, with an error in a change of 0.63 eV, where 0.5 was allowed and predicting no change gives 1.03", "least_change_taken_as_resolved": "0.65 eV"}}, "failed": {"barrier for electrons": "an error in a change of 1.63 eV, against a bar of 0.50 and 1.60 for predicting no change"}}, "known_limit": "Against 12 measured cases on GaN and SiC, ten of this method's conduction edges were within about 0.8 eV, as often high as low. MgO's was about 3 eV too low, and that of an oxide of Al and Ti 1.5 eV too high. So a change in the barrier for electrons between insulators was no better than predicting none.", "caveats": ["By our own rule, a cell is partly crystallised if its cations' strongest Bragg peak is over half a perfect crystal's. Glassy ones have 0.15 to 0.4 of it, and some lie between.", "The hybrid's gaps of these glasses can miss those of real films by about 2 eV either way. Silica's is 9.9 eV against a measured 8.9 (Afanas'ev and Stesmans, 2000), and MgO's barriers on GaN are 2.3 eV for holes and 0.1 for electrons, against a measured 1.2 and 2.8 (Supardan and colleagues, 2019)."], "quench_ps": 14.7, "partly_crystallised": false, "density_g_cm3": 3.846, "optical_permittivity_zz": 2.662, "gap_ev": {"r2scan": 3.309, "hse06": 4.486, "dielectric_dependent_pbe0": 6.541, "dielectric_dependent_pbe0_with_vibrations": 6.168}, "cations": {"Ga": {"anions_around": 4.125, "median_bond_angstrom": 1.861}, "Ge": {"anions_around": 4.125, "median_bond_angstrom": 1.751}}, "largest_force_left_ev_angstrom": 0.023, "structure_from_learned_potential": {"lattice_angstrom": [[12.047, 0.0, 0.0], [0.0, 12.047, 0.0], [0.0, 0.0, 12.047]], "sites_fractional": [["O", 0.3808, 0.8187, 0.4462], ["Ga", 0.344, 0.2474, 0.6083], ["Ga", 0.604, 0.0108, 0.8811], ["Ga", 0.9865, 0.5708, 0.4214], ["Ge", 0.7289, 0.1825, 0.0505], ["O", 0.5903, 0.8875, 0.9631], ["O", 0.1851, 0.1922, 0.327], ["O", 0.4127, 0.5586, 0.6378], ["Ge", 0.8873, 0.5928, 0.0045], ["O", 0.3142, 0.9524, 0.6635], ["O", 0.3679, 0.8263, 0.2004], ["Ge", 0.2932, 0.565, 0.7159], ["Ga", 0.2813, 0.8862, 0.5326], ["O", 0.2076, 0.4511, 0.6874], ["O", 0.8099, 0.1839, 0.368], ["O", 0.0931, 0.8712, 0.8921], ["O", 0.2347, 0.6939, 0.6746], ["O", 0.1768, 0.9691, 0.1026], ["O", 0.6444, 0.3622, 0.8204], ["Ga", 0.8221, 0.0366, 0.8128], ["Ge", 0.2066, 0.1018, 0.0476], ["Ge", 0.1878, 0.1332, 0.4613], ["Ga", 0.8065, 0.0707, 0.2718], ["Ga", 0.0417, 0.9411, 0.1821], ["O", 0.7465, 0.7552, 0.4455], ["O", 0.4235, 0.0207, 0.3127], ["Ge", 0.429, 0.5617, 0.9481], ["O", 0.7133, 0.1112, 0.9214], ["O", 0.8607, 0.5856, 0.5128], ["Ga", 0.4118, 0.4739, 0.5144], ["O", 0.2565, 0.4634, 0.4512], ["Ge", 0.613, 0.5068, 0.3928], ["O", 0.6698, 0.3742, 0.377], ["O", 0.3494, 0.1281, 0.5015], ["O", 0.8113, 0.4911, 0.9414], ["O", 0.4165, 0.2517, 0.309], ["Ge", 0.4526, 0.1384, 0.3924], ["O", 0.7102, 0.0916, 0.1581], ["Ge", 0.0551, 0.9432, 0.4726], ["O", 0.9318, 0.6991, 0.9198], ["Ge", 0.2283, 0.5024, 0.3137], ["O", 0.4109, 0.6205, 0.0797], ["Ge", 0.8044, 0.5998, 0.2427], ["Ge", 0.1055, 0.7032, 0.6056], ["O", 0.6285, 0.5692, 0.5238], ["O", 0.4702, 0.5085, 0.3802], ["O", 0.2919, 0.1927, 0.1186], ["O", 0.5898, 0.1496, 0.4296], ["Ge", 0.2869, 0.2589, 0.2469], ["Ge", 0.9792, 0.196, 0.1119], ["O", 0.6699, 0.5916, 0.2887], ["O", 0.51, 0.8271, 0.7418], ["O", 0.963, 0.8508, 0.0956], ["O", 0.9113, 0.6757, 0.3148], ["O", 0.6858, 0.9909, 0.7502], ["Ge", 0.7005, 0.2469, 0.4384], ["O", 0.8631, 0.2384, 0.0412], ["O", 0.8016, 0.6504, 0.1088], ["O", 0.8654, 0.4659, 0.2564], ["O", 0.8633, 0.9233, 0.8958], ["O", 0.7795, 0.5601, 0.6973], ["O", 0.7366, 0.2664, 0.5761], ["O", 0.3145, 0.5751, 0.8605], ["O", 0.2613, 0.3987, 0.2182], ["O", 0.3242, 0.2272, 0.7541], ["O", 0.4466, 0.333, 0.5508], ["O", 0.2068, 0.9826, 0.4334], ["Ga", 0.5502, 0.7713, 0.8858], ["Ge", 0.7393, 0.648, 0.5761], ["Ge", 0.5661, 0.3327, 0.9368], ["O", 0.0032, 0.5261, 0.0718], ["O", 0.7821, 0.9294, 0.331], ["O", 0.4938, 0.2034, 0.929], ["O", 0.6447, 0.2998, 0.0545], ["O", 0.0782, 0.1591, 0.014], ["O", 0.4621, 0.032, 0.811], ["Ga", 0.8874, 0.8151, 0.3834], ["Ge", 0.3881, 0.9049, 0.7729], ["Ge", 0.9934, 0.4465, 0.1907], ["Ge", 0.429, 0.8748, 0.3222], ["O", 0.2741, 0.6313, 0.2765], ["O", 0.102, 0.6556, 0.4686], ["O", 0.2806, 0.0747, 0.927], ["O", 0.9005, 0.1354, 0.7394], ["O", 0.3453, 0.8402, 0.8945], ["O", 0.0776, 0.5017, 0.302], ["O", 0.5475, 0.6265, 0.8935], ["O", 0.8883, 0.3848, 0.7295], ["O", 0.1335, 0.8481, 0.5702], ["O", 0.1948, 0.2555, 0.5538], ["Ga", 0.6386, 0.8811, 0.6555], ["Ga", 0.7622, 0.4563, 0.8054], ["Ga", 0.1521, 0.4053, 0.556], ["Ge", 0.9642, 0.8383, 0.9507], ["O", 0.0324, 0.3083, 0.1862], ["O", 0.9315, 0.8773, 0.514], ["O", 0.01, 0.6362, 0.6884], ["O", 0.5687, 0.838, 0.3054], ["O", 0.7162, 0.7568, 0.6678], ["O", 0.4586, 0.4223, 0.9699], ["Ga", 0.9245, 0.5155, 0.6437], ["Ga", 0.8469, 0.2521, 0.6712], ["O", 0.9536, 0.0778, 0.1978], ["O", 0.0109, 0.444, 0.525], ["Ga", 0.2131, 0.8452, 0.9742], ["Ge", 0.3823, 0.1506, 0.8558], ["Ge", 0.665, 0.8696, 0.4063], ["Ge", 0.3151, 0.699, 0.1547], ["O", 0.2041, 0.7326, 0.0709], ["O", 0.0241, 0.8958, 0.3268], ["O", 0.0501, 0.0895, 0.5005], ["O", 0.6059, 0.935, 0.5194]]}, "structure_after_r2scan": {"lattice_angstrom": [[12.331, -0.132, 0.256], [-0.132, 11.939, 0.045], [0.256, 0.045, 11.77]], "sites_fractional": [["O", 0.3781, 0.8243, 0.4487], ["Ga", 0.346, 0.2497, 0.6055], ["Ga", 0.6054, 0.9848, 0.8837], ["Ga", 0.9918, 0.5741, 0.4269], ["Ge", 0.7236, 0.1727, 0.0536], ["O", 0.6058, 0.8432, 0.9297], ["O", 0.1849, 0.2028, 0.3305], ["O", 0.4077, 0.5698, 0.6273], ["Ge", 0.8893, 0.5915, 0.005], ["O", 0.3203, 0.9605, 0.669], ["O", 0.3754, 0.833, 0.1948], ["Ge", 0.294, 0.5687, 0.7174], ["Ga", 0.2812, 0.8966, 0.5374], ["O", 0.2081, 0.4543, 0.6909], ["O", 0.8012, 0.1794, 0.3751], ["O", 0.0895, 0.8735, 0.8904], ["O", 0.2329, 0.6974, 0.6833], ["O", 0.1686, 0.9709, 0.1007], ["O", 0.644, 0.3544, 0.8281], ["Ga", 0.8145, 0.0348, 0.8065], ["Ge", 0.198, 0.1041, 0.0387], ["Ge", 0.1877, 0.1375, 0.4649], ["Ga", 0.8048, 0.0666, 0.2756], ["Ga", 0.0349, 0.9421, 0.1823], ["O", 0.747, 0.7564, 0.4651], ["O", 0.4399, 0.02, 0.3064], ["Ge", 0.4407, 0.5606, 0.9405], ["O", 0.7057, 0.0935, 0.9274], ["O", 0.8634, 0.5876, 0.523], ["Ga", 0.4045, 0.4827, 0.5036], ["O", 0.2542, 0.4661, 0.4465], ["Ge", 0.6165, 0.507, 0.3987], ["O", 0.6681, 0.3749, 0.3683], ["O", 0.3459, 0.1312, 0.4958], ["O", 0.8083, 0.489, 0.9509], ["O", 0.4161, 0.25, 0.2909], ["Ge", 0.4509, 0.1429, 0.3841], ["O", 0.7062, 0.0832, 0.1678], ["Ge", 0.0577, 0.9443, 0.4803], ["O", 0.9323, 0.6994, 0.9157], ["Ge", 0.2284, 0.506, 0.3065], ["O", 0.4207, 0.6355, 0.066], ["Ge", 0.8157, 0.6026, 0.2528], ["Ge", 0.1095, 0.7058, 0.6134], ["O", 0.6359, 0.5541, 0.5382], ["O", 0.481, 0.5241, 0.3755], ["O", 0.2821, 0.195, 0.1091], ["O", 0.5783, 0.1581, 0.4356], ["Ge", 0.2869, 0.2617, 0.2393], ["Ge", 0.9725, 0.1955, 0.1072], ["O", 0.6842, 0.6017, 0.3041], ["O", 0.4988, 0.8248, 0.7222], ["O", 0.9532, 0.8578, 0.0938], ["O", 0.918, 0.6809, 0.324], ["O", 0.6827, 0.9922, 0.7406], ["Ge", 0.6923, 0.2493, 0.4387], ["O", 0.8577, 0.2277, 0.0368], ["O", 0.8128, 0.6526, 0.1163], ["O", 0.8746, 0.4694, 0.2699], ["O", 0.8632, 0.918, 0.8793], ["O", 0.7803, 0.5765, 0.7171], ["O", 0.7239, 0.2771, 0.5778], ["O", 0.3238, 0.5678, 0.8617], ["O", 0.2621, 0.4021, 0.2092], ["O", 0.3637, 0.2339, 0.7535], ["O", 0.439, 0.3409, 0.533], ["O", 0.2066, 0.9866, 0.434], ["Ga", 0.5953, 0.7399, 0.8205], ["Ge", 0.7377, 0.6435, 0.5865], ["Ge", 0.5624, 0.3273, 0.9496], ["O", 0.0028, 0.5237, 0.0656], ["O", 0.786, 0.918, 0.3282], ["O", 0.4879, 0.1988, 0.9482], ["O", 0.6444, 0.2913, 0.0625], ["O", 0.0728, 0.1591, 0.0072], ["O", 0.4662, 0.02, 0.8276], ["Ga", 0.8906, 0.8184, 0.3952], ["Ge", 0.3863, 0.8988, 0.7772], ["Ge", 0.9962, 0.4481, 0.1912], ["Ge", 0.4347, 0.8736, 0.3198], ["O", 0.2865, 0.6331, 0.2729], ["O", 0.1043, 0.662, 0.4721], ["O", 0.2726, 0.0786, 0.9139], ["O", 0.8877, 0.1422, 0.7328], ["O", 0.3309, 0.8361, 0.8972], ["O", 0.0816, 0.507, 0.2981], ["O", 0.5596, 0.6003, 0.8633], ["O", 0.874, 0.3899, 0.7314], ["O", 0.1342, 0.8536, 0.5806], ["O", 0.1965, 0.2561, 0.5646], ["Ga", 0.626, 0.8904, 0.6438], ["Ga", 0.7528, 0.4588, 0.8158], ["Ga", 0.152, 0.4062, 0.5606], ["Ge", 0.9589, 0.8415, 0.9458], ["O", 0.0248, 0.3074, 0.184], ["O", 0.934, 0.8779, 0.5274], ["O", 0.0122, 0.6371, 0.6986], ["O", 0.5685, 0.8218, 0.3032], ["O", 0.6845, 0.7534, 0.6809], ["O", 0.4638, 0.4234, 0.9863], ["Ga", 0.9241, 0.521, 0.6537], ["Ga", 0.8311, 0.2584, 0.6695], ["O", 0.9486, 0.0782, 0.2006], ["O", 0.0149, 0.4475, 0.5318], ["Ga", 0.2012, 0.8432, 0.9756], ["Ge", 0.3922, 0.1454, 0.8598], ["Ge", 0.6652, 0.8565, 0.3983], ["Ge", 0.3225, 0.7062, 0.1459], ["O", 0.2031, 0.7329, 0.0799], ["O", 0.0239, 0.8997, 0.3323], ["O", 0.0523, 0.0911, 0.5081], ["O", 0.6083, 0.9393, 0.5035]]}, "run_times": ["r²SCAN and HSE06 on the channel's crystal in our DFT code (8 atoms): 8 s on 16 vCPUs (Intel Xeon).", "melt, quench and vibrations of the glass with PET-MAD, 6 runs (112 atoms): 1,883 to 3,172 s each on 4 vCPUs (AMD EPYC).", "r²SCAN relaxation of the glass in our DFT code, 6 runs (112 atoms): 170 to 503 s each on 16 vCPUs (AMD EPYC, Intel Xeon).", "levels of the glass in our DFT code, once with HSE06 and twice with dielectric-dependent PBE0, 6 runs (112 atoms): 434 to 572 s each on 16 vCPUs (AMD EPYC).", "melt and quench of the insulator on the channel with PET-MAD, 10 runs (292 atoms): 1,064 to 2,584 s each on 16 vCPUs (AMD EPYC).", "r²SCAN relaxation of the stack in our DFT code, 10 runs (388 atoms): 235 to 606 s each on 16 vCPUs (AMD EPYC, Intel Xeon)."]}